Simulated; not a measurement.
{"formula": "Sc4C2P", "space_group": "Cmcm", "property": "a calculation that gave no result", "of": {"calculation": "magnetocrystalline anisotropy", "settings": {"functional": "r2SCAN", "self-consistent": false}}, "method": {"name": "magnetocrystalline anisotropy, for the crystal as relaxed in r²SCAN", "program": "dft"}, "notes": ["The remaining notes are on the crystal's structure and ground state.", "r²SCAN can give a metal moments that are too large, or that the real one lacks, and can choose the wrong order."], "caution": "The crystal's structure or ground state is in some doubt; see the notes after the results.", "structure": {"cell": {"a": 3.46, "b": 11.111, "c": 11.426}, "sites": [["Sc", "4a", 0, 0, 0], ["Sc", "4c", 0, 0.4368, 0.25], ["Sc", "8f", 0, 0.264, 0.6082], ["C", "8f", 0, 0.3659, 0.0605], ["P", "4c", 0, 0.1119, 0.25]], "relaxed_in": "r²SCAN", "starting_structure": "a calculated one from the Open Quantum Materials Database"}, "ground_state": {"method": "r²SCAN", "program": "dft", "energy_above_hull_meV_per_atom": 0, "magnetic_order": "antiferromagnetic", "kind_of_order_is_decided_in_this_method": false}, "notes_on_the_results": {"notes": ["The anisotropy is not settled, since the spins' response to spin–orbit coupling could not be solved.", "The remaining notes are on the crystal's structure and ground state.", "The magnetic order is undecided, since the lowest states are too close to rank with confidence."]}, "run_times": {"this_calculation": ["r²SCAN single point with force-theorem magnetic anisotropy, stopped by an error (14 atoms, 192 k-points, spin-polarised): 82 s on 16 vCPUs (AMD EPYC)."]}}